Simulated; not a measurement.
{"formula": "C9H14Br2O2", "space_group": "P-1", "property": "band gap", "method": {"name": "HSE06, without phonons or spin–orbit coupling, but for the values that name the coupling", "program": "dft", "known_error": "In our tests on crystals of molecules or rare-gas atoms, HSE06's gap was 2 to 4.6 eV narrower than our G₀W₀'s and 3.8 narrower than one measured band gap, though 0.3 above one edge of absorption."}, "notes": ["Coordinates of k are in the reciprocal axes of the conventional cell."], "structure": {"cell": {"a": 6.93, "b": 8.668, "c": 9.423, "alpha": 96.39, "beta": 97.9, "gamma": 110.42}, "sites": [["C", "2i", 0.0051, 0.1647, 0.2688], ["C", "2i", 0.0387, 0.2745, 0.415], ["C", "2i", 0.1414, 0.3311, 0.1011], ["C", "2i", 0.1368, 0.2553, 0.9472], ["C", "2i", 0.1691, 0.8217, 0.842], ["C", "2i", 0.1624, 0.7456, 0.5298], ["C", "2i", 0.3027, 0.5062, 0.1469], ["C", "2i", 0.3075, 0.7005, 0.6408], ["C", "2i", 0.3601, 0.8116, 0.7869], ["H", "2i", 0.022, 0.964, 0.7172], ["H", "2i", 0.0104, 0.1329, 0.9156], ["H", "2i", 0.1231, 0.4045, 0.4074], ["H", "2i", 0.1116, 0.3367, 0.8722], ["H", "2i", 0.1267, 0.6651, 0.4242], ["H", "2i", 0.2163, 0.9238, 0.9346], ["H", "2i", 0.2386, 0.874, 0.5127], ["H", "2i", 0.2299, 0.572, 0.6588], ["H", "2i", 0.2675, 0.5869, 0.0747], ["H", "2i", 0.2852, 0.2405, 0.9384], ["H", "2i", 0.3037, 0.5558, 0.2587], ["H", "2i", 0.4586, 0.5055, 0.141], ["H", "2i", 0.4576, 0.7771, 0.8683], ["H", "2i", 0.4508, 0.7061, 0.6025], ["O", "2i", 0.0603, 0.6661, 0.8845], ["O", "2i", 0.1805, 0.2231, 0.1991], ["Br", "2i", 0.2359, 0.226, 0.5595], ["Br", "2i", 0.4601, 0.956, 0.2239]], "relaxed_in": "r²SCAN+rVV10", "starting_structure": "a measured one from the Crystallography Open Database"}, "values": {"band_gap_eV": 6.02, "gap_type": "direct", "valence_top_at": "zone-boundary point k = (−0.5, 0.5, 0.5)", "conduction_bottom_at": "zone-boundary point k = (−0.5, 0.5, 0.5)", "least_direct_gap_eV": 6.02, "band_gap_with_spin_orbit_eV": 6.01}, "ground_state": {"method": "r²SCAN+rVV10", "program": "dft", "energy_above_hull_meV_per_atom": 152, "band_gap_eV": 4.84, "magnetic_order": "none"}, "notes_on_the_results": {"notes": ["The gap with spin–orbit coupling is HSE06's, less the 0.01 eV that the coupling takes from the gap in r²SCAN on this structure.", "The remaining notes are on the crystal's structure and ground state.", "Its volume ends 7% smaller than in the measured structure from which it began. The calculation leaves out thermal and zero-point expansion."]}, "run_times": {"this_property": ["HSE06 single point with band energies (54 atoms, 12 k-points, bands at 7 k-points): 42 s on 16 vCPUs (Intel Xeon).", "r²SCAN single point, 2 runs (54 atoms): 7 s (24 k-points) and 25 s (80 k-points) on 16 vCPUs (Intel Xeon).", "r²SCAN single point with band energies, 3 runs (54 atoms, 24 k-points): from 16 s (bands at 15 k-points) to 33 s (bands at 84 k-points) on 16 vCPUs (Intel Xeon), summing to 74 s.", "r²SCAN+SOC single point with band energies (54 atoms, 24 k-points, with a search for the band edges over many further k-points): 39 s on 16 vCPUs (Intel Xeon).", "Together these used 50 vCPU-minutes.", "Of these, the runs added for a study of the band edges with spin–orbit coupling (methods run: r²SCAN, r²SCAN+SOC) used 39 vCPU-minutes.", "A calculation may also rest on runs that weren't added for it."]}}